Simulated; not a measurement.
{"formula": "GaTeBr", "space_group": "Cmc2_1", "property": "band gap under pressure", "method": {"name": "r²SCAN+rVV10, from cells of slightly less and more volume with the shape and atoms relaxed, at 0 K", "program": "dft", "known_error": "In our tests of r²SCAN on nine mostly stiff crystals without moments, the gap's dE/d ln V was on average 1.0 eV from the measured one and its dE/dP 7 meV per GPa, though a soft crystal's error per GPa can be many times that."}, "notes": ["Its molecules, chains or layers are only weakly bound to one another, so the modulus, and any slope per GPa, is rough.", "The slopes leave out spin–orbit coupling, which can change them.", "The remaining notes are on the crystal's structure and ground state.", "The gap in r²SCAN+rVV10 is typically 20 to 30% too narrow, by our tests.", "With spin–orbit coupling a gap in r²SCAN+rVV10 is usually too narrow, so it needn't be nearer the real one than the gap without."], "caution": "Some of these results are doubtful; see the notes after them.", "structure": {"cell": {"a": 4.091, "b": 15.188, "c": 5.965}, "sites": [["Ga", "4a", 0, 0.1909, 0], ["Te", "4a", 0, 0.3391, 0.2284], ["Br", "4a", 0, 0.0721, 0.2481]], "relaxed_in": "r²SCAN+rVV10", "starting_structure": "a calculated one from the Open Quantum Materials Database"}, "values": {"gap_slope_with_pressure_meV_per_GPa": -25.8, "gap_slope_with_log_volume_eV": 0.46, "least_direct_gap_slope_with_log_volume_eV": -0.8, "hydrostatic_bulk_modulus_GPa": 18.0}, "ground_state": {"method": "r²SCAN+rVV10", "program": "dft", "energy_above_hull_meV_per_atom": 0, "band_gap_eV": 2.42, "band_gap_with_spin_orbit_eV": 2.2, "magnetic_order": "none"}, "notes_on_the_results": {"notes": ["With 2% less and more volume (steps of 0.02 in ln V), and the shape and atoms relaxed, the pressure changes by +0.39 and −0.33 GPa, which is a bulk modulus of 18.0 GPa. Each 1% of volume changes a by 0.17%, b by 0.66% and c by 0.17%.", "The r²SCAN+rVV10 gap changes by −9 meV when squeezed and by +9 meV when stretched, so dE/d ln V is 0.46 eV and dE/dP is −25.8 meV per GPa.", "The least direct gap changes by +17 meV when squeezed and by −15 meV when stretched, so its dE/d ln V is −0.80 eV and its dE/dP is 44.1 meV per GPa.", "A slope of under 1 eV in the volume is within the method's error, so even its sign is unsure."]}, "run_times": {"this_property": ["r²SCAN+rVV10 relaxation in a fixed cell, 6 runs (6 atoms, 200 k-points): from 6 s (1 step) to 16 s (4 steps) on 16 vCPUs (Intel Xeon), summing to 69 s.", "r²SCAN+rVV10 single point with band energies, 3 runs (6 atoms, 48 k-points, bands at 65 k-points): 13 to 23 s each on 4 vCPUs (Intel Xeon), summing to 58 s.", "Together these used 22 vCPU-minutes."]}}